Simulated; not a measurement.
{"formula": "RbK2Br3", "space_group": "Immm", "property": "Bader charges", "method": {"name": "r²SCAN+rVV10, with Bader's analysis of the density", "program": "our DFT code", "known_error": "In our tests on over 100 crystals, our DFT code's and VASP's mean charges of an element differed by 0.01 e in the median, and by about 0.3 e at most, in perchlorates, where our DFT code's match a calculation with all the electrons."}, "notes": ["A Bader charge is not an oxidation state: in a salt it's usually smaller, and in an alloy it also counts how the atoms share the space.", "Our own script averages the atoms' charges, and gives any maximum of the density on a bond between two like atoms of a non-metal or metalloid to those atoms.", "The remaining notes are on the crystal's structure and ground state.", "The gap of a halide in r²SCAN+rVV10 is typically 25 to 35% too narrow, by our tests."], "values": {"mean_charges_e": {"Rb": 0.83, "K": 0.84, "Br": -0.84}, "mean_basin_volumes_Å3": {"Rb": 28.7, "K": 22.4, "Br": 48.5}}, "structure": {"cell": {"a": 4.69, "b": 6.66, "c": 14.105}, "sites": [["Rb", "2a", 0, 0, 0], ["K", "4i", 0, 0, 0.3344], ["Br", "2d", 0.5, 0, 0.5], ["Br", "4j", 0.5, 0, 0.174]], "relaxed_in": "r²SCAN+rVV10", "starting_structure": "a calculated one from the Alexandria database"}, "ground_state": {"method": "r²SCAN+rVV10", "program": "our DFT code", "energy_above_hull_meV_per_atom": 5, "magnetic_order": "none"}, "run_times": {"this_property": ["Our DFT code, r²SCAN+rVV10 single point with Bader charges (6 atoms, 200 k-points): 15 s on 4 vCPUs (Intel Xeon)."]}}